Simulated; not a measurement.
{"formula": "CrOBr", "space_group": "Pmmn", "property": "magnetic ordering temperature, exchange couplings and magnons", "method": {"name": "r²SCAN+U+rVV10 (U = 1 eV on Cr) fit to collinear orders' energies, with a classical Monte Carlo", "program": "The DFT code and UppASD 6.0.2", "known_error": "On oxides and fluorides with a U it was mostly too low, and came within a quarter of the measured ordering temperature for 7 of 9 in our first test but only 1 of 11 in a second, where it gave 0.1 to 2 times the measured one, and it was far too high for a ferromagnetic iodide."}, "notes": ["These values belong to the calculated collinear order, which may well not be the real one, and another order would have others.", "The couplings are from the energies of collinear orders, with the relaxed crystal held. 19 runs were made, in cells of up to 24 atoms. The k-meshes have 20 to 80 points.", "The Curie–Weiss temperature is much rougher than an ordering temperature, and can have the wrong sign where couplings compete.", "A coupling's neighbours are the number of such pairs that an atom of its first site has, on average.", "With the same couplings, quantum spins S would have mean-field and Curie–Weiss temperatures (S + 1)/S times as large as these classical ones.", "With a U the couplings and magnons may still be too strong. Classical spins order too low, which can hide that in the temperature.", "The remaining notes are on the crystal's structure and ground state.", "In our tests on oxides, the gap in r²SCAN with a U missed measured ones by 0.5 eV on average, and was about as often too wide as too narrow.", "r²SCAN+U+rVV10 can choose the wrong magnetic order, or give one to a crystal that really has none."], "caution": "Some of these results are doubtful; see the notes after them.", "values": {"curie_temperature_K": null, "mean_field_temperature_K": 116, "curie_weiss_temperature_K": 116, "model_keeps_the_order": true, "magnon_bandwidth_meV": 36, "mean_spins_with_what_they_induce_μB": {"Cr": 3.0}, "chief_couplings": [{"pair": "Cr–Cr", "distance_Å": 3.03, "neighbours": 4, "J_meV": 2.2}, {"pair": "Cr–Cr", "distance_Å": 3.29, "neighbours": 2, "J_meV": 1.6}, {"pair": "Cr–Cr", "distance_Å": 3.86, "neighbours": 2, "J_meV": 9.7}, {"pair": "Cr–Cr", "distance_Å": 6.58, "neighbours": 2, "J_meV": -0.7}]}, "structure": {"origin_choice": 2, "cell": {"a": 3.29, "b": 3.858, "c": 8.224}, "sites": [["Cr", "2a", 0.25, 0.25, 0.1003], ["O", "2b", 0.25, 0.75, 0.0486], ["Br", "2b", 0.25, 0.75, 0.6755]], "relaxed_in": "r²SCAN+U+rVV10 (U = 1 eV on Cr)", "starting_structure": "a measured one from the Crystallography Open Database"}, "ground_state": {"method": "r²SCAN+U+rVV10", "program": "dft", "energy_above_hull_meV_per_atom": 59, "magnetic_order": "ferromagnetic", "kind_of_order_is_decided_in_this_method": false}, "notes_on_the_results": {"notes": ["They are fitted to E = −Σ J e·e over pairs of unit vectors, so a positive J favours parallel spins. There are 8 couplings, out to 7.0 Å, which take in those of longer bonds. Of the couplings, 4 are too small to tell from none, and taken as none. The fit misses the energies by 0.24 meV per spin, where those energies span 27 meV per spin.", "All of one atom's couplings add up to: Cr +30.1 meV.", "In the model this order is stable against every small turn, so no spiral, canting or other order lies lower.", "In a classical Monte Carlo (UppASD) it orders at 29 K, against 116 K in mean field. In two directions or three the order has next to no stiffness against a slow twist, since its couplings are weak there, or cancel. The Monte Carlo's figure then rests on what little holds the order together, and on the shape of the sample that was simulated, so it isn't given as a value. Whether and where the real crystal orders would also depend on quantum fluctuations and on the anisotropy, which is left out.", "The magnons are from linear spin-wave theory without anisotropy, and some spins twist almost freely, at least in one direction, so no stiffness is given for the long waves.", "The remaining notes are on the crystal's structure and ground state.", "The magnetic order is undecided, since the lowest states are too close to rank with confidence.", "The gap depends on the order: in r²SCAN+U+rVV10 and on the same k-points, another state, with opposed spins and no net moment, has a gap that is 0.16 eV wider."]}, "run_times": {"this_property": ["r²SCAN+U+rVV10 single point, 14 runs (spin-polarised): from 8 s (6 atoms, 80 k-points) to 35 s (24 atoms, 20 k-points) on 4 vCPUs (AMD EPYC), summing to 3.2 min.", "r²SCAN+U+rVV10 single point, 5 runs (24 atoms, 24 k-points, spin-polarised): 8 to 13 s each on 16 vCPUs (AMD EPYC), summing to 51 s.", "UppASD, classical Heisenberg Monte Carlo temperature scan with the model's ground state and spin waves (2 spins and 10 couplings per cell, supercells of some thousands of spins): 41 s on 16 vCPUs (Intel Xeon).", "Together these used 37 vCPU-minutes."]}}